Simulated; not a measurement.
{"material": "amorphous B₆₉Na₂₁Al₁₀ oxide", "family": "silicate glasses and oxynitrides", "design": {"base": "B", "second": "Al", "second_percent": 10, "third": "Na", "third_percent": 21, "fourth": null, "fourth_percent": 0, "nitrogen": 0}, "nominal_atomic_percent": {"Al": 4.37, "B": 30.13, "Na": 9.17, "O": 56.33}, "method": "One cell of this glass, which learned potentials quenched from the melt and DFT then relaxed. One cell's values scatter about the glass's. Springs kept the hot anions from pairing. So fast a quench leaves more disorder than a real glass has, and the composition may really crystallise or unmix. VASP then calculated the cells in r²SCAN+rVV10 at one k-point, without spin. A cell counts as relaxed if no force is over 0.15 eV/Å. A learned potential proposes how the ions follow a strain or a field, and directions in which it slides are pinned. That can leave one cell's modulus a fifth too high. The moduli are Voigt's averages, an upper bound. Neighbours are counted within 1.32 times the cation's usual distance to its three nearest anions, and their means are over the cations. The mean bond length averages each kind of bond's median. The formation energy is from the elements' crystals and molecules, whose runs had their own cutoff and k-meshes, with no correction. The electrons' responses are plain r²SCAN's. The spectrum is of independent electrons on a finer mesh, with the empty bands raised by HSE06's shift. Tauc's line is fitted where α is 30,000 to 200,000 per cm, and no gap is given where it ends well below the cells' lowest transitions. The index is at 633 nm, from ε∞ in a finite field, with that spectrum's dispersion.", "check_against_measurements": {"summary": "Against measurements on dense films and bulk glasses of oxides and oxynitrides, this method's mean error, and its root-mean-square error in a change, were: density 1% low and 5% (45 cases); Young's modulus 18% low and 21% (29 cases); index 1% high and 3% (34 cases); dielectric constant κ 3% low and 37% (76 cases); Tauc gap 13% low and 23% (31 cases, and 1 with no value). Over amorphous materials of all sorts, they were 1% high and 2% for 50 bond lengths, and 1% high and 13% for 53 coordination numbers. No formation energy or thermal conductivity was compared.", "properties": {"density": {"bar": "met", "least_change_taken_as_resolved": "12%"}, "Young's modulus": {"bar": "missed, with an error in a change of 21% (23% among films), against a bar of 11% and 64% for predicting no change", "least_change_taken_as_resolved": "26%"}, "refractive index": {"bar": "missed, with an error in a change of 4.1% among films, against a bar of 3.5% and 19% for predicting no change", "least_change_taken_as_resolved": "7%"}, "dielectric constant κ": {"bar": "missed, with an error in a change of 37% (45% among films), against a bar of 15% and 90% for predicting no change", "least_change_taken_as_resolved": "57%"}, "Tauc gap": {"bar": "missed, with an error in a change of 23%, against a bar of 9% and 39% for predicting no change", "least_change_taken_as_resolved": "26%"}, "mean bond length": {"bar": "missed, with an error in a change of 2.7% among films, against a bar of 2% and 22% for predicting no change", "least_change_taken_as_resolved": "4%"}, "mean coordination number": {"bar": "missed, with an error in a change of 13% (15% among films), against a bar of 10% and 69% for predicting no change", "least_change_taken_as_resolved": "17%"}}}, "atoms_in_the_cell": {"Al": 4, "B": 29, "Na": 9, "O": 54}, "density_g_per_cm3": 2.067, "youngs_modulus_gpa": 35.323, "mean_coordination": 3.69, "mean_bond_length_angstrom": 1.766, "formation_energy_ev_per_atom": -2.558, "static_dielectric_constant": 4.798, "refractive_index": 1.48, "tauc_gap_ev": 7.16, "bulk_modulus_gpa": 20.669, "shear_modulus_gpa": 14.534, "electronic_dielectric_constant": 2.166, "hse06_gap_between_levels_at_gamma_ev": 5.955, "failures": [], "structure_from_the_learned_potential": {"cubic_cell_side_angstrom": 10.793, "positions_angstrom": {"Al": [[8.485, 3.822, 6.601], [3.043, 3.324, 4.2], [8.139, 9.037, 5.715], [0.504, 5.197, 4.148]], "B": [[10.14, 7.576, 4.87], [3.592, 8.835, 2.616], [3.703, 10.282, 0.728], [5.54, 7.186, 10.449], [2.699, 9.266, 8.162], [1.224, 3.386, 6.217], [5.184, 10.717, 9.604], [8.714, 6.702, 6.624], [3.281, 4.921, 9.138], [4.33, 10.636, 7.305], [1.031, 1.606, 10.109], [8.035, 1.9, 2.396], [6.069, 2.384, 6.788], [3.079, 2.965, 10.617], [6.775, 0.52, 0.678], [10.654, 2.599, 8.146], [4.239, 2.895, 8.41], [4.621, 6.685, 1.899], [3.826, 7.148, 8.567], [9.478, 9.954, 7.978], [2.645, 5.551, 2.476], [3.806, 1.864, 1.878], [7.325, 8.899, 0.478], [4.731, 5.135, 5.505], [8.987, 3.757, 3.585], [8.787, 5.429, 9.989], [6.056, 0.125, 5.683], [9.384, 8.962, 10.161], [0.681, 10.005, 9.407]], "Na": [[6.416, 5.649, 7.886], [9.316, 9.742, 2.447], [1.514, 7.814, 0.289], [6.343, 3.906, 0.863], [0.583, 4.447, 0.685], [2.703, 0.323, 4.824], [8.912, 1.193, 5.299], [0.346, 5.797, 7.812], [4.819, 8.325, 5.116]], "O": [[1.053, 2.994, 7.541], [10.711, 10.409, 8.257], [8.095, 3.284, 2.61], [8.695, 3.569, 4.902], [7.164, 10.076, 1.164], [8.615, 8.432, 0.407], [2.86, 6.201, 8.747], [7.54, 5.272, 10.091], [2.982, 10.474, 7.556], [4.694, 7.929, 2.425], [5.062, 6.986, 9.171], [4.713, 10.668, 5.986], [7.651, 7.519, 6.464], [1.684, 8.992, 8.983], [8.732, 0.998, 3.034], [6.176, 0.61, 10.244], [9.986, 7.129, 6.215], [0.225, 6.914, 4.107], [3.747, 2.27, 9.489], [8.638, 5.465, 7.172], [6.581, 1.364, 5.97], [6.306, 8.272, 10.663], [4.847, 2.189, 7.398], [8.779, 9.22, 8.961], [4.453, 4.004, 4.998], [1.773, 2.414, 0.137], [10.039, 5.577, 9.908], [8.903, 10.174, 6.779], [2.82, 4.38, 10.251], [9.483, 2.705, 7.48], [2.116, 4.668, 3.486], [6.755, 9.923, 5.113], [10.66, 9.264, 10.431], [5.311, 10.57, 8.251], [5.143, 6.345, 0.663], [5.006, 6.233, 6.008], [4.135, 10.101, 10.227], [3.523, 2.018, 3.195], [3.22, 9.238, 3.781], [9.314, 8.588, 4.452], [3.595, 8.255, 7.821], [1.324, 0.296, 10.083], [6.797, 3.486, 7.0], [3.918, 2.936, 1.029], [10.115, 4.383, 3.161], [4.139, 4.277, 8.266], [4.033, 5.667, 2.604], [3.067, 9.231, 1.338], [1.857, 6.144, 1.638], [4.062, 0.584, 1.437], [10.73, 2.161, 9.442], [2.0, 2.612, 5.402], [0.675, 4.565, 5.803], [7.099, 1.66, 1.327]]}}, "structure_relaxed_by_dft": {"cubic_cell_side_angstrom": 10.624, "positions_angstrom": {"Al": [[8.354, 3.78, 6.557], [3.058, 3.165, 4.191], [8.004, 8.916, 5.498], [0.575, 5.101, 4.126]], "B": [[10.088, 7.521, 4.777], [3.367, 8.682, 2.542], [3.606, 10.08, 0.646], [5.419, 7.071, 10.263], [2.594, 9.151, 7.968], [1.23, 3.274, 6.193], [5.126, 10.475, 9.375], [8.622, 6.635, 6.483], [3.143, 4.83, 8.983], [4.251, 10.488, 7.101], [1.028, 1.623, 10.093], [7.921, 1.911, 2.33], [5.938, 2.365, 6.642], [3.08, 2.929, 10.551], [6.687, 0.497, 0.64], [10.473, 2.551, 8.135], [4.105, 2.802, 8.273], [4.582, 6.602, 1.909], [3.678, 7.028, 8.365], [9.283, 9.771, 7.845], [2.71, 5.425, 2.499], [3.851, 1.764, 1.889], [7.211, 8.713, 0.467], [4.635, 5.035, 5.507], [8.859, 3.736, 3.538], [8.695, 5.494, 9.866], [5.936, 0.157, 5.447], [9.242, 8.696, 10.001], [0.63, 9.904, 9.297]], "Na": [[6.368, 5.682, 7.751], [9.324, 9.631, 2.278], [1.443, 7.552, 0.171], [6.215, 3.92, 0.87], [0.543, 4.384, 0.796], [2.511, 0.232, 4.792], [8.774, 1.204, 5.205], [0.39, 5.817, 7.726], [4.646, 8.178, 4.952]], "O": [[1.054, 2.881, 7.514], [10.435, 10.377, 8.203], [7.937, 3.3, 2.572], [8.59, 3.549, 4.86], [7.132, 9.906, 1.141], [8.465, 8.147, 0.402], [2.689, 6.099, 8.579], [7.448, 5.293, 9.908], [2.898, 10.362, 7.377], [4.57, 7.877, 2.368], [4.893, 6.85, 9.008], [4.601, 10.51, 5.767], [7.521, 7.368, 6.187], [1.569, 8.874, 8.782], [8.684, 1.04, 2.943], [6.114, 0.529, 10.023], [9.895, 7.12, 6.141], [0.354, 6.82, 4.069], [3.692, 2.208, 9.4], [8.576, 5.423, 7.098], [6.453, 1.397, 5.765], [6.162, 8.175, 10.451], [4.73, 2.098, 7.263], [8.683, 8.862, 8.756], [4.433, 3.883, 5.006], [1.786, 2.383, 0.323], [9.951, 5.675, 9.84], [8.701, 10.007, 6.652], [2.806, 4.333, 10.16], [9.308, 2.652, 7.457], [2.154, 4.511, 3.462], [6.647, 9.803, 4.859], [10.458, 9.157, 10.338], [5.254, 10.326, 8.017], [5.098, 6.232, 0.679], [4.84, 6.157, 5.993], [4.047, 9.881, 9.981], [3.577, 1.857, 3.215], [2.911, 8.999, 3.706], [9.267, 8.517, 4.308], [3.461, 8.122, 7.597], [1.336, 0.321, 9.972], [6.653, 3.467, 6.916], [3.963, 2.891, 1.096], [10.004, 4.335, 3.111], [3.922, 4.166, 8.055], [4.091, 5.574, 2.683], [2.884, 9.084, 1.252], [1.949, 6.05, 1.657], [4.077, 0.511, 1.366], [10.555, 2.221, 9.468], [1.965, 2.473, 5.359], [0.728, 4.48, 5.784], [6.969, 1.656, 1.284]]}}, "run_times": ["melt and quench on the learned potential PET-MAD-S 1.6 (with VASP's single points, to correct its pressure), 6 runs (96 to 101 atoms): 5,925 to 7,503 s each on 4 vCPUs (AMD EPYC).", "r²SCAN+rVV10 relaxation in VASP, 6 runs (96 to 101 atoms): 586 to 2,007 s each on 16 vCPUs (AMD EPYC).", "r²SCAN response to a field in VASP, 4 runs (96 to 101 atoms): 1,061 to 1,608 s each on 16 vCPUs (AMD EPYC).", "r²SCAN response to a field in VASP (again, by damped steps, as the Born charges had missed their sum rule), 2 runs (96 to 100 atoms): 815 to 2,052 s each on 16 vCPUs (AMD EPYC, Intel Xeon).", "r²SCAN+rVV10 force constants in VASP, 4 runs (96 to 101 atoms): 894 to 2,038 s each on 16 vCPUs (AMD EPYC).", "r²SCAN+rVV10 elastic constants in VASP, 5 runs (96 to 101 atoms): 1,421 to 2,288 s each on 16 vCPUs (AMD EPYC).", "HSE06 levels in VASP, 4 runs (96 to 101 atoms): 132 to 166 s each on 16 vCPUs (AMD EPYC).", "r²SCAN optical spectrum in VASP, 4 runs (96 to 101 atoms): 435 to 1,201 s each on 16 vCPUs (AMD EPYC).", "r²SCAN+rVV10 elastic constants in VASP, with no result: 1,923 s on 16 vCPUs (AMD EPYC)."]}